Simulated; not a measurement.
{"formula": "La4O4ICl3", "space_group": "P4mm", "property": "orbital make-up of the electronic states", "method": {"name": "r²SCAN+rVV10, with Löwdin's projections of the states", "program": "our DFT code", "known_error": "In our tests on 61 crystals, our DFT code and VASP agreed within 0.05 eV on a centre and 1 point on a share nine times in ten, but another choice of orbitals often changes a share by 10 to 60% of itself, and typically moves a centre by 0.1 eV, or by 0.3 for an early metal's d and 0.7 for a metal's p."}, "notes": ["Our DFT code projects the states on free atoms' orbitals, made orthogonal by Löwdin's method, and our own script averages over energy, so counts and shares are approximate.", "A shell's centre is the mean energy of the middle 80% of its filled states, over all its element's atoms, and its marks are the means around their 10% and 90% points. Its count includes its share of the bonds, so a formally empty shell has one too.", "What a shell has below the lowest energy that is counted, as in the 2s bands of N, O and F, is left out, so its count can be short.", "Energies are from the valence-band top, and states are counted down to −12 eV. A shell may have gaps between its marks, so its centre is a mean and needn't be a level. Weight in a distant band can pull a mark far out, and the centre too.", "The shares of the highest filled and the lowest empty state are means over any states that are degenerate with them. Those within 0.3 eV can differ, since a flatter band nearby can outweigh that state.", "The rest of the states lies in shells that aren't named, such as most elements' outer s, or in no orbital, as between the atoms. Most metals' empty p shells aren't projected on, so their neighbours' counts and shares take in part of that weight.", "The d shell of La is wide enough to take in part of the neighbours' states, so its weight in the filled states can be too high.", "The f shell of La is empty in the free atom, so its count is mixed in from other states, and its weight in the filled states depends much on the projection.", "r²SCAN puts the empty f levels of La too low, so their share of the lowest empty states can be too high.", "These states are calculated without spin–orbit coupling, which would split I 5p.", "The remaining notes are on the crystal's structure and ground state.", "The gap in r²SCAN+rVV10 is typically 20 to 30% too narrow, by our tests.", "With spin–orbit coupling a gap in r²SCAN+rVV10 is usually too narrow, so it needn't be nearer the real one than the gap without."], "caution": "The crystal's structure or ground state is in some doubt; see the notes after the results.", "values": {"filled_shells": {"La 5d": {"electrons_per_atom": 1.2, "centre_eV": -2.34, "lower_mark_eV": -3.4, "upper_mark_eV": -1.2}, "La 4f": {"electrons_per_atom": 0.2, "centre_eV": -1.43, "lower_mark_eV": -2.6, "upper_mark_eV": -0.6}, "O 2p": {"electrons_per_atom": 4.7, "centre_eV": -1.68, "lower_mark_eV": -2.8, "upper_mark_eV": -0.7}, "I 5p": {"electrons_per_atom": 5.3, "centre_eV": -1.14, "lower_mark_eV": -2.7, "upper_mark_eV": -0.2}, "Cl 3p": {"electrons_per_atom": 5.4, "centre_eV": -2.3, "lower_mark_eV": -3.5, "upper_mark_eV": -1.0}}, "shares_within_0.3_eV_of_the_valence_band_top_percent": {"I 5p": 70, "O 2p": 14, "Cl 3p": 10, "La 5d": 3, "La 4f": 2, "the rest": 2}, "shares_within_0.3_eV_of_the_conduction_band_bottom_percent": {"La 4f": 48, "La 5d": 40, "the rest": 11}, "shares_of_the_highest_filled_state_percent": {"I 5p": 74, "O 2p": 15, "Cl 3p": 7, "La 4f": 1, "La 5d": 1, "the rest": 2}, "shares_of_the_lowest_empty_state_percent": {"La 5d": 45, "La 4f": 42, "the rest": 13}}, "structure": {"cell": {"a": 4.109, "c": 14.913}, "sites": [["La", "1a", 0, 0, 0], ["La", "1a", 0, 0, 0.4616], ["La", "1b", 0.5, 0.5, 0.162], ["La", "1b", 0.5, 0.5, 0.6236], ["O", "2c", 0.5, 0, 0.0826], ["O", "2c", 0.5, 0, 0.5443], ["I", "1a", 0, 0, 0.7499], ["Cl", "1a", 0, 0, 0.2542], ["Cl", "1b", 0.5, 0.5, 0.3753], ["Cl", "1b", 0.5, 0.5, 0.9127]], "relaxed_in": "r²SCAN+rVV10", "starting_structure": "a calculated one, made by putting other elements into a structure from the Materials Project or the Crystallography Open Database and relaxing it with the learned potential PET-OMat"}, "ground_state": {"method": "r²SCAN+rVV10", "program": "our DFT code", "energy_above_hull_meV_per_atom": 12, "magnetic_order": "none"}, "notes_on_the_results": {"notes": ["The remaining notes are on the crystal's structure and ground state.", "The crystal's strongest bonds, judged by their lengths, formed layers before its relaxation, and now form a three-dimensional network."]}, "run_times": {"this_property": ["Our DFT code, r²SCAN+rVV10 single point with density of states (12 atoms, 108 k-points, 784-point k-mesh for the density of states): 41 s on 16 vCPUs (Intel Xeon)."]}}